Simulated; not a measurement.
{"formula": "KCuPO4", "space_group": "Pbca", "property": "relaxed structure and formation energy", "method": {"name": "r²SCAN", "program": "dft", "known_error": "On oxides and halides in our tests, it missed measured formation enthalpies by 0.07 eV per atom and volumes by 1% on average. Its competing phases and elements may have used any of our builds. Put on one zero, their energies agreed within 0.13 meV per atom in nine of ten, but about one magnetic run in fifty ended in another state."}, "notes": ["DFT took every step of the relaxation. No distortion of lower symmetry was looked for, except any that an order of spins or orbitals brings, so the crystal may be unstable against one.", "The hull is built from a list of measured and predicted phases of these elements, in the same method. Most of those were relaxed by a learned potential and then loosely by DFT, which in a few left the potential's cell as it was.", "In our tests the cohesive energies of 22 transition metals missed by 0.4 eV per atom on average, and a compound carries its elements' errors in proportion.", "A label such as O1 counts that element's sites, in the structure's order.", "The formation energy is relative to bcc K, fcc Cu, black P (measured enthalpies usually start from red P or else from white P, which lies higher) and O₂ molecules.", "r²SCAN can choose the wrong magnetic order, or give one to a crystal that really has none."], "caution": "Some of these results are doubtful; see the notes after them.", "structure": {"cell": {"a": 6.854, "b": 6.679, "c": 17.936}, "sites": [["K", "8c", 0.034, 0.0084, 0.1743], ["Cu", "8c", 0.2163, 0.7297, 0.5034], ["P", "8c", 0.0232, 0.5141, 0.8954], ["O", "8c", 0.0264, 0.1897, 0.5474], ["O", "8c", 0.0247, 0.5891, 0.8166], ["O", "8c", 0.1349, 0.6495, 0.095], ["O", "8c", 0.2273, 0.0607, 0.42]], "relaxed_in": "r²SCAN", "before_relaxation": {"source": "a measured one from the Crystallography Open Database", "space_group": "Pbca", "cell": {"a": 6.742, "b": 6.795, "c": 17.94}, "sites": [["K", "8c", 0.0291, 0.0117, 0.1767], ["Cu", "8c", 0.2021, 0.7254, 0.5064], ["P", "8c", 0.039, 0.5198, 0.8965], ["O", "8c", 0.0366, 0.1939, 0.5515], ["O", "8c", 0.0585, 0.5888, 0.8172], ["O", "8c", 0.11, 0.6524, 0.0972], ["O", "8c", 0.2444, 0.0323, 0.4306]]}}, "values": {"formation_energy_eV_per_atom": -2.011, "energy_above_hull_meV_per_atom": 0, "cohesive_energy_eV_per_atom": 4.8, "band_gap_eV": 1.7, "gap_is_direct": true, "least_direct_gap_eV": 1.7, "density_g_per_cm3": 3.2, "volume_Å3_per_atom": 14.66, "magnetic_order": "antiferromagnetic", "kind_of_order_is_decided_in_this_method": true, "net_moment_μB_per_formula_unit": 0.0, "dimensions_of_bonding": 3, "is_polar": false, "nearest_neighbours_Å": {"P–O": 1.5, "Cu–O": 1.91, "K–O": 2.64}, "neighbours": {"K": "7 O (6 at 2.64 to 3.04 and 1 at 3.43 Å) [1 more O at 3.55 Å]", "Cu": "5 O (4 at 1.91 to 1.97 and 1 at 2.67 Å) [CuO₄ square; 1 more O at 3.19 Å]", "P": "4 O (1 at 1.50, 2 at 1.55 and 1 at 1.59 Å)", "O1": "1 P at 1.59 Å and 2 Cu at 1.95 and 1.97 Å", "O2": "1 P at 1.50 Å and 3 K (1 at 2.64, 1 at 2.72 and 1 at 3.43 Å)", "O3": "1 P at 1.55 Å, 1 Cu at 1.91 Å (P–O–Cu 127°) and 2 K at 2.84 and 2.87 Å", "O4": "1 P at 1.55 Å, 2 Cu at 1.91 and 2.67 Å and 1 K at 2.72 Å"}, "shortest_distances_of_other_pairs_Å": {"Cu–P": 2.9, "Cu–Cu": 3.37, "K–P": 3.45, "K–Cu": 3.67}, "lowest_mixture_of_other_formulas": [{"formula": "K2CuP2O7", "space_group": "P-42_1m", "share_of_atoms": 0.857, "formation_energy_eV_per_atom": -2.198, "structure_is_from": "the Materials Project"}, {"formula": "CuO", "space_group": "C2/c", "share_of_atoms": 0.143, "formation_energy_eV_per_atom": -0.771, "structure_is_from": "the Materials Project"}], "energy_above_that_mixture_meV_per_atom": -17}, "measured": ["Measured at an unlisted temperature: a = 6.742 Å, b = 6.795 Å and c = 17.940 Å (Effenberger, Zeitschrift für Kristallographie 168, 113, 1984; COD 8104472). The relaxed volume is 0.1% smaller. In the measured cell, the relaxed fractional coordinates put every atom within 0.30 Å of its measured place.", "Measured: volume 14.68 Å³/atom (diffraction)."], "notes_on_the_results": {"notes": ["Through its 5 O, Cu shares an edge with 1 P, and corners with 4 Cu (Cu–O–Cu 93 to 123°) and 3 P. Through its 4 O, P shares an edge with 1 Cu, and corners with 3 Cu. That count leaves out K.", "Started from a learned potential's guess instead, DFT ends with 56 of the 56 atoms over 0.15 Å from the places that are given, by up to 0.51 Å for O, in a cell that is strained by up to 3%. That is 16 meV lower for all 56 atoms together.", "Another structure of this formula, one from the Materials Project in space group P2_1, lies 13 meV per atom above the crystal.", "The relaxed crystal is itself among the listed phases, one from the Materials Project, and the Materials Project or the COD lists a sample in its space group.", "The band gap is direct, at the zone-boundary point k = (0.5, 0, 0). Here k is in the reciprocal axes of the conventional cell.", "Without a U, the gap in r²SCAN of a compound with moments on an open d shell can be several times too narrow."]}, "run_times": {"relaxation_and_ground_state": ["The learned potential PET-MAD, first guess at the structure, which DFT may not use (56 atoms): 23 s on 4 vCPUs (AMD EPYC).", "r²SCAN single point, 80 runs: from 8 s (56 atoms, 12 k-points, spin-polarised, light settings) to 2.2 min (56 atoms, 60 k-points, spin-polarised) on 16 vCPUs, summing to 50 min.", "r²SCAN single point (56 atoms, 12 k-points, light settings): 26 s on 4 vCPUs (Intel Xeon).", "r²SCAN relaxation, 9 runs (56 atoms, spin-polarised): from 25 s (8 k-points, 5 steps) to 2.5 min (24 k-points, 8 steps) on 16 vCPUs, summing to 9.7 min.", "r²SCAN single point with band energies, 2 runs (56 atoms, 60 k-points, spin-polarised): 2.4 min (bands at 34 k-points) and 2.6 min (bands at 21 k-points) on 16 vCPUs (Intel Xeon).", "Together these used 17 vCPU-hours."]}}